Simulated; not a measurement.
{"formula": "Ca2Rh5GeSi2", "space_group": "P4/mbm", "property": "relaxed structure and formation energy", "method": {"name": "r²SCAN", "program": "dft", "known_error": "On alloys and other crystals with few anions or none in our tests, it missed measured formation enthalpies by 0.05 eV per atom and volumes by 1.5% on average. Its competing phases and elements may have used any of our builds. Put on one zero, their energies agreed within 0.13 meV per atom in nine of ten, but about one magnetic run in fifty ended in another state."}, "notes": ["A learned potential took the relaxation's first steps, and DFT finished it. No distortion of lower symmetry was looked for, except any that an order of spins or orbitals brings, so the crystal may be unstable against one.", "The hull is built from a list of measured and predicted phases of these elements, in the same method. Most of those were relaxed by a learned potential and then loosely by DFT, which in a few left the potential's cell as it was.", "In our tests the cohesive energies of 22 transition metals missed by 0.4 eV per atom on average, and a compound carries its elements' errors in proportion.", "The states at the Fermi level are averaged over about 0.1 eV.", "A label such as Rh1 counts that element's sites, in the structure's order.", "The formation energy is relative to fcc Ca, fcc Rh, diamond Ge and diamond Si.", "Our list of phases has no other structure of this formula, so none was compared."], "structure": {"cell": {"a": 9.76, "c": 3.317}, "sites": [["Ca", "4g", 0.1735, 0.6735, 0], ["Rh", "2c", 0, 0.5, 0.5], ["Rh", "8j", 0.0687, 0.2084, 0.5], ["Ge", "2a", 0, 0, 0], ["Si", "4g", 0.374, 0.874, 0]], "relaxed_in": "r²SCAN", "before_relaxation": {"source": "a calculated one from the Alexandria database", "space_group": "P4/mbm", "cell": {"a": 9.831, "c": 3.344}, "sites": [["Ca", "4g", 0.1735, 0.6735, 0], ["Rh", "2c", 0, 0.5, 0.5], ["Rh", "8j", 0.0686, 0.2077, 0.5], ["Ge", "2a", 0, 0, 0], ["Si", "4g", 0.3741, 0.8741, 0]]}}, "values": {"formation_energy_eV_per_atom": -0.807, "energy_above_hull_meV_per_atom": 79, "cohesive_energy_eV_per_atom": 5.27, "band_gap_eV": 0.0, "states_at_fermi_level_per_eV_per_atom": 0.23, "unenhanced_sommerfeld_coefficient_mJ_per_K2_per_mol_of_atoms": 0.55, "density_g_per_cm3": 7.6, "volume_Å3_per_atom": 15.8, "magnetic_order": "none", "dimensions_of_bonding": 3, "is_polar": false, "nearest_neighbours_Å": {"Rh–Si": 2.38, "Rh–Ge": 2.71, "Ca–Si": 2.77}, "neighbours": {"Ca": "3 Si (1 at 2.77 and 2 at 2.96 Å), 10 Rh (2 at 2.91, 4 at 3.03 and 4 at 3.11 Å) and 2 Ca at 3.32 Å", "Rh1": "4 Si at 2.40 Å, 4 Ca at 2.91 Å and 4 Rh at 2.92 Å", "Rh2": "2 Si at 2.38 Å (88° apart), 2 Ge at 2.71 Å, 4 Rh (1 at 2.92, 2 at 3.03 and 1 at 3.08 Å) and 4 Ca (2 at 3.03 and 2 at 3.11 Å)", "Ge": "8 Rh at 2.71 Å [cube]", "Si": "6 Rh (4 at 2.38 and 2 at 2.40 Å) and 3 Ca (1 at 2.77 and 2 at 2.96 Å)"}, "shortest_distances_of_other_pairs_Å": {"Ge–Ge": 3.32, "Si–Si": 3.32, "Ca–Ge": 3.61, "Ge–Si": 3.85}, "lowest_mixture_of_other_formulas": [{"formula": "CaRh3Si2", "space_group": "Imma", "share_of_atoms": 0.6, "formation_energy_eV_per_atom": -0.993, "structure_is_from": "our own calculations"}, {"formula": "Ca4Rh9Ge5", "space_group": "R-3m", "share_of_atoms": 0.3, "formation_energy_eV_per_atom": -0.743, "structure_is_by_analogy": true}, {"formula": "Ca2Rh3Ge", "space_group": "R-3m", "share_of_atoms": 0.1, "formation_energy_eV_per_atom": -0.68, "structure_is_from": "OQMD"}], "energy_above_that_mixture_meV_per_atom": 79}, "notes_on_the_results": {"notes": ["No lower state came from starting with parallel spins.", "Its electrons could fill whole bands, but these overlap the next by at least 1.41 eV."]}, "run_times": {"relaxation_and_ground_state": ["The learned potential PET-MAD, first guess at the structure, which DFT may not use (20 atoms): 7 s on 4 vCPUs (AMD EPYC).", "r²SCAN single point, 4 runs (20 atoms): from 14 s (108 k-points, light settings) to 30 s (108 k-points, spin-polarised, light settings) on 4 vCPUs (Intel Xeon), summing to 93 s.", "r²SCAN single point (20 atoms, 288 k-points): 19 s on 16 vCPUs (Intel Xeon).", "r²SCAN relaxation (20 atoms, 112 k-points, 5 steps): 10 s on 16 vCPUs (Intel Xeon).", "r²SCAN single point with band energies (20 atoms, 144 k-points, bands at 84 k-points): 29 s on 16 vCPUs (Intel Xeon).", "Together these used 22 vCPU-minutes."]}}